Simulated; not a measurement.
{"material": "amorphous Dy₀.₇Al₀.₃O₁.₅ on 4H-SiC", "family": "amorphous insulators on GaN and silicon carbide", "design": {"channel": "4H-SiC", "host": "Dy", "guest": "Al", "share": 0.3, "nitrogen": 0}, "what": "one cell of amorphous Dy₀.₇Al₀.₃O₁.₅", "formula": "Al12Dy28O60", "method": "Quenched from the melt with the learned potential PET-MAD, which also gave the vibrations, and relaxed with its cell in r²SCAN (our DFT code). The gap with vibrations is from one snapshot, so its difference from the gap at rest is noisy. A gap is at Γ. It passes over one filled level for every 20 anions, and up to as many empty ones that are spread over fewer than ten atoms. The optical permittivity is from r²SCAN in VASP.", "check_against_measurements": {"summary": "Barriers for holes were compared with 18 photoemission values from three groups, mostly of simple oxides on GaN. A change of insulator within one group's values was 0.63 eV off, against 1.03 eV for predicting no change, but among the metal oxides alone it was hardly better than predicting no change. Barriers for electrons failed the same check (1.6 eV off, no better than no change), and oxynitrides, the interface's own dipole and the other properties are unchecked.", "properties": {"barrier for holes": {"bar": "missed, with an error in a change of 0.63 eV, where 0.5 was allowed and predicting no change gives 1.03", "least_change_taken_as_resolved": "0.65 eV"}}, "failed": {"barrier for electrons": "an error in a change of 1.63 eV, against a bar of 0.50 and 1.60 for predicting no change"}}, "known_limit": "Against 12 measured cases on GaN and SiC, ten of this method's conduction edges were within about 0.8 eV, as often high as low. MgO's was about 3 eV too low, and that of an oxide of Al and Ti 1.5 eV too high. So a change in the barrier for electrons between insulators was no better than predicting none. Where our DFT code holds a lanthanide's 4f shell in the core, it uses pslibrary's PAW files with an added f projector. That projector was set by agreement with VASP, so a repeat in VASP isn't wholly independent.", "caveats": ["The learned potential treated Dy as Y. DFT has Dy with its 4f shell in the core, so the edges leave out any 4f levels.", "By our own rule, a cell is partly crystallised if its cations' strongest Bragg peak is over half a perfect crystal's. Glassy ones have 0.15 to 0.4 of it, and some lie between.", "The hybrid's gaps of these glasses can miss those of real films by about 2 eV either way. Silica's is 9.9 eV against a measured 8.9 (Afanas'ev and Stesmans, 2000), and MgO's barriers on GaN are 2.3 eV for holes and 0.1 for electrons, against a measured 1.2 and 2.8 (Supardan and colleagues, 2019)."], "quench_ps": 13.8, "partly_crystallised": false, "density_g_cm3": 6.931, "optical_permittivity_zz": 3.494, "gap_ev": {"r2scan": 4.228, "hse06": 5.223, "dielectric_dependent_pbe0": 6.289, "dielectric_dependent_pbe0_with_vibrations": 6.226}, "cations": {"Al": {"anions_around": 4.25, "median_bond_angstrom": 1.772}, "Dy": {"anions_around": 6.464, "median_bond_angstrom": 2.302}}, "largest_force_left_ev_angstrom": 0.047, "structure_from_learned_potential": {"lattice_angstrom": [[11.218, 0.0, 0.0], [0.0, 11.218, 0.0], [0.0, 0.0, 11.218]], "sites_fractional": [["Dy", 0.4146, 0.3256, 0.9339], ["Dy", 0.1129, 0.2958, 0.828], ["O", 0.1337, 0.936, 0.7518], ["Al", 0.5497, 0.2167, 0.6896], ["Al", 0.3588, 0.9594, 0.0872], ["O", 0.411, 0.666, 0.671], ["Dy", 0.296, 0.4105, 0.3159], ["Al", 0.7917, 0.1633, 0.2544], ["O", 0.4657, 0.3061, 0.3193], ["O", 0.1211, 0.7142, 0.0805], ["Dy", 0.2888, 0.0541, 0.8121], ["O", 0.4235, 0.4922, 0.4697], ["Dy", 0.3519, 0.4698, 0.6616], ["Al", 0.1253, 0.8555, 0.1805], ["O", 0.6204, 0.6774, 0.7911], ["O", 0.9667, 0.1956, 0.9481], ["O", 0.9957, 0.7989, 0.2602], ["Dy", 0.4211, 0.7513, 0.8677], ["O", 0.5899, 0.0715, 0.6366], ["O", 0.2159, 0.6848, 0.8286], ["Dy", 0.0267, 0.5812, 0.746], ["Dy", 0.4476, 0.6699, 0.4209], ["Dy", 0.7571, 0.8129, 0.8512], ["O", 0.6644, 0.3127, 0.6433], ["O", 0.0377, 0.3943, 0.6698], ["O", 0.1747, 0.5636, 0.5956], ["O", 0.3095, 0.606, 0.2732], ["O", 0.2595, 0.0957, 0.4733], ["Dy", 0.6451, 0.8688, 0.1972], ["O", 0.3819, 0.6473, 0.0239], ["Dy", 0.1182, 0.8293, 0.9157], ["O", 0.6896, 0.1659, 0.3726], ["Al", 0.5639, 0.6972, 0.6469], ["O", 0.2423, 0.1885, 0.9602], ["Al", 0.2453, 0.2209, 0.1167], ["Dy", 0.9251, 0.4342, 0.3215], ["Dy", 0.2318, 0.7758, 0.6453], ["Dy", 0.6071, 0.0775, 0.9547], ["O", 0.5359, 0.2298, 0.0497], ["Dy", 0.9159, 0.6757, 0.0745], ["O", 0.6217, 0.6157, 0.5292], ["O", 0.4761, 0.1615, 0.8213], ["Dy", 0.6922, 0.4804, 0.8103], ["Dy", 0.8851, 0.3842, 0.0227], ["Al", 0.9233, 0.9198, 0.3356], ["Dy", 0.668, 0.9938, 0.4721], ["O", 0.0711, 0.9474, 0.0627], ["O", 0.3731, 0.9121, 0.7069], ["O", 0.5628, 0.8399, 0.5767], ["O", 0.1137, 0.4859, 0.3794], ["O", 0.5137, 0.9557, 0.0786], ["O", 0.3103, 0.9086, 0.9486], ["O", 0.9706, 0.5093, 0.1467], ["O", 0.3352, 0.0932, 0.1679], ["O", 0.9171, 0.0632, 0.2568], ["O", 0.0344, 0.7549, 0.5913], ["O", 0.5245, 0.9787, 0.3395], ["Dy", 0.8118, 0.6722, 0.5407], ["Al", 0.1079, 0.4165, 0.5255], ["O", 0.8437, 0.2953, 0.1956], ["O", 0.2863, 0.7846, 0.4569], ["Dy", 0.2029, 0.5382, 0.0053], ["O", 0.3008, 0.8434, 0.1814], ["O", 0.794, 0.0321, 0.8861], ["O", 0.7714, 0.8739, 0.3539], ["O", 0.2965, 0.377, 0.0987], ["Dy", 0.0831, 0.137, 0.3769], ["Dy", 0.9634, 0.9487, 0.6511], ["O", 0.5167, 0.7271, 0.2416], ["O", 0.947, 0.7412, 0.8762], ["O", 0.8408, 0.5374, 0.6824], ["O", 0.2235, 0.1947, 0.7023], ["O", 0.2413, 0.3421, 0.5071], ["O", 0.5039, 0.4302, 0.7971], ["O", 0.917, 0.6174, 0.4008], ["O", 0.5722, 0.9054, 0.8386], ["O", 0.7876, 0.8383, 0.0596], ["O", 0.4395, 0.2696, 0.5939], ["Al", 0.5252, 0.9414, 0.6928], ["Dy", 0.5857, 0.3715, 0.4624], ["O", 0.1438, 0.9632, 0.2991], ["O", 0.2629, 0.4245, 0.8411], ["O", 0.1605, 0.2507, 0.2427], ["O", 0.9116, 0.1504, 0.6943], ["Dy", 0.3236, 0.9536, 0.3656], ["O", 0.714, 0.0783, 0.1417], ["Dy", 0.9013, 0.0292, 0.0573], ["Al", 0.8548, 0.171, 0.8362], ["Dy", 0.0996, 0.6737, 0.4092], ["Al", 0.2966, 0.2121, 0.5665], ["O", 0.0394, 0.466, 0.9124], ["O", 0.7715, 0.301, 0.8641], ["O", 0.7855, 0.5478, 0.972], ["O", 0.7999, 0.8449, 0.6613], ["Al", 0.3786, 0.6996, 0.17], ["O", 0.7722, 0.413, 0.4432], ["O", 0.9975, 0.3018, 0.4601], ["Dy", 0.8576, 0.3293, 0.6], ["Dy", 0.5262, 0.1557, 0.227], ["O", 0.9601, 0.9913, 0.4699]]}, "structure_after_r2scan": {"lattice_angstrom": [[11.425, -0.255, -0.136], [-0.255, 10.761, -0.228], [-0.136, -0.228, 11.381]], "sites_fractional": [["Dy", 0.4132, 0.326, 0.9445], ["Dy", 0.1139, 0.2962, 0.8283], ["O", 0.1331, 0.9386, 0.7464], ["Al", 0.5419, 0.2394, 0.7016], ["Al", 0.366, 0.9632, 0.0858], ["O", 0.4161, 0.6627, 0.6913], ["Dy", 0.2922, 0.4111, 0.3177], ["Al", 0.7964, 0.1632, 0.262], ["O", 0.4692, 0.3209, 0.3216], ["O", 0.1211, 0.7227, 0.0741], ["Dy", 0.2901, 0.0607, 0.8055], ["O", 0.403, 0.496, 0.4776], ["Dy", 0.3509, 0.4644, 0.6748], ["Al", 0.1213, 0.8621, 0.1723], ["O", 0.6343, 0.6597, 0.7847], ["O", 0.9661, 0.1971, 0.9368], ["O", 0.9848, 0.8062, 0.2403], ["Dy", 0.4174, 0.7668, 0.8745], ["O", 0.5814, 0.0842, 0.6374], ["O", 0.2153, 0.6918, 0.834], ["Dy", 0.0291, 0.5769, 0.749], ["Dy", 0.4446, 0.675, 0.4229], ["Dy", 0.7626, 0.8085, 0.8469], ["O", 0.6655, 0.3238, 0.6427], ["O", 0.0347, 0.3805, 0.6665], ["O", 0.1849, 0.5467, 0.6195], ["O", 0.3151, 0.605, 0.2665], ["O", 0.2585, 0.0774, 0.4858], ["Dy", 0.6469, 0.8721, 0.1877], ["O", 0.3881, 0.6507, 0.024], ["Dy", 0.1174, 0.8414, 0.9122], ["O", 0.7018, 0.1761, 0.3804], ["Al", 0.5644, 0.6948, 0.6534], ["O", 0.2393, 0.1897, 0.9569], ["Al", 0.2432, 0.2186, 0.1138], ["Dy", 0.9222, 0.4447, 0.3222], ["Dy", 0.2358, 0.7637, 0.6484], ["Dy", 0.6156, 0.0891, 0.9507], ["O", 0.5435, 0.2411, 0.0521], ["Dy", 0.9193, 0.6787, 0.0675], ["O", 0.6091, 0.6043, 0.5324], ["O", 0.4732, 0.1562, 0.8251], ["Dy", 0.6976, 0.4665, 0.8081], ["Dy", 0.8882, 0.3781, 0.0231], ["Al", 0.9097, 0.9146, 0.3305], ["Dy", 0.6535, 0.0019, 0.4702], ["O", 0.0717, 0.9622, 0.0629], ["O", 0.3733, 0.9101, 0.7122], ["O", 0.5536, 0.8373, 0.5757], ["O", 0.1064, 0.5054, 0.3947], ["O", 0.5159, 0.9509, 0.0657], ["O", 0.3074, 0.9212, 0.9469], ["O", 0.9709, 0.5131, 0.1496], ["O", 0.3451, 0.1049, 0.1618], ["O", 0.9188, 0.0649, 0.2642], ["O", 0.0411, 0.737, 0.5956], ["O", 0.5212, 0.9912, 0.334], ["Dy", 0.804, 0.6393, 0.5402], ["Al", 0.1072, 0.416, 0.5271], ["O", 0.846, 0.2942, 0.1928], ["O", 0.2856, 0.7808, 0.4621], ["Dy", 0.2084, 0.5445, 0.0101], ["O", 0.3112, 0.8464, 0.178], ["O", 0.7972, 0.0173, 0.8899], ["O", 0.759, 0.888, 0.3502], ["O", 0.2964, 0.3797, 0.1045], ["Dy", 0.0926, 0.1372, 0.3811], ["Dy", 0.9653, 0.9324, 0.642], ["O", 0.5213, 0.7293, 0.2497], ["O", 0.9485, 0.7421, 0.8732], ["O", 0.8464, 0.5182, 0.687], ["O", 0.2396, 0.2179, 0.7036], ["O", 0.2191, 0.3169, 0.485], ["O", 0.5096, 0.3963, 0.7927], ["O", 0.9051, 0.6416, 0.3892], ["O", 0.5775, 0.9008, 0.829], ["O", 0.7904, 0.8376, 0.0596], ["O", 0.4382, 0.2782, 0.5894], ["Al", 0.5218, 0.9478, 0.6928], ["Dy", 0.579, 0.3919, 0.4739], ["O", 0.1554, 0.9579, 0.297], ["O", 0.2698, 0.4328, 0.8547], ["O", 0.1598, 0.2421, 0.2378], ["O", 0.8975, 0.1354, 0.6871], ["Dy", 0.3288, 0.9489, 0.3654], ["O", 0.7136, 0.0778, 0.1459], ["Dy", 0.9009, 0.0326, 0.0617], ["Al", 0.8508, 0.1567, 0.8303], ["Dy", 0.083, 0.7043, 0.4036], ["Al", 0.2971, 0.2118, 0.5633], ["O", 0.0423, 0.4659, 0.9142], ["O", 0.7497, 0.2679, 0.8733], ["O", 0.7926, 0.5376, 0.9695], ["O", 0.803, 0.8234, 0.6579], ["Al", 0.3879, 0.7018, 0.1712], ["O", 0.7735, 0.4384, 0.4522], ["O", 0.9851, 0.3011, 0.4489], ["Dy", 0.8542, 0.3191, 0.5896], ["Dy", 0.5327, 0.1698, 0.2254], ["O", 0.9828, 0.9611, 0.4621]]}, "run_times": ["r²SCAN and HSE06 on the channel's crystal in our DFT code (8 atoms): 8 s on 16 vCPUs (Intel Xeon).", "melt, quench and vibrations of the glass with PET-MAD, 6 runs (100 atoms): 2,122 to 2,897 s each on 4 vCPUs (AMD EPYC).", "r²SCAN relaxation of the glass in our DFT code, 6 runs (100 atoms): 100 to 454 s each on 16 vCPUs (AMD EPYC, Intel Xeon).", "levels of the glass in our DFT code, once with HSE06 and twice with dielectric-dependent PBE0, 6 runs (100 atoms): 165 to 415 s each on 16 vCPUs (AMD EPYC, Intel Xeon).", "melt and quench of the insulator on the channel with PET-MAD, 10 runs (280 atoms): 1,299 to 1,603 s each on 16 vCPUs (AMD EPYC).", "r²SCAN relaxation of the stack in our DFT code, 10 runs (376 atoms): 201 to 516 s each on 16 vCPUs (AMD EPYC, Intel Xeon)."]}